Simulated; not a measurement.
{"formula": "GdVO4", "space_group": "I4_1/a", "property": "dielectric response", "method": {"name": "r²SCAN finite displacements for the vibrations and the Born charges, by forces and Berry phases, and HSE06 perturbation theory for the electronic permittivity, at 0 K, in its magnetic order", "program": "dft", "known_error": "In our tests of this method on magnetic insulators in which HSE06 gave a value, most of them with a U, the electronic permittivity was typically 5% from the measured one (12 crystals, whose mean errors reached 10%), and the static one typically 7% (15, many measured at room temperature, whose mean errors reached 21%)."}, "notes": ["Perturbation theory here doesn't take r²SCAN with spin, so the electronic permittivity is HSE06's, on the same structure.", "The indices and the reflectance, at normal incidence, hold well below the gap and above the vibrations, and the polarisability is by Clausius and Mossotti's relation. A single permittivity is a mean over directions, and the single index and the reflectance follow from the mean electronic permittivity. The principal indices are listed lowest first, and the birefringence is their spread.", "Tensors have x along a and y in the plane of a and b, and a Born tensor is that of the atom at its site's listed position, with a row for each direction of the field.", "The listed frequencies are harmonic, at Γ and transverse, with each degenerate set given once. Stability away from Γ wasn't calculated.", "The remaining notes are on the crystal's structure and ground state.", "In a wide-gap oxide of Ti, V, Nb, Ta, Mo or W, the gap in r²SCAN is typically 0 to 15% below the measured edge of absorption, by our tests.", "r²SCAN can choose the wrong magnetic order, or give one to a crystal that really has none."], "structure": {"origin_choice": 2, "cell": {"a": 5.071, "c": 11.372}, "sites": [["Gd", "4a", 0, 0.25, 0.125], ["V", "4b", 0, 0.25, 0.625], ["O", "16f", 0.1408, 0.0016, 0.2952]], "relaxed_in": "r²SCAN", "starting_structure": "a guess, made by putting other elements into a known structure and scaling its cell"}, "values": {"static_permittivity": 15.8, "electronic_permittivity": 4.4, "ionic_permittivity": 11.4, "refractive_index": 2.1, "principal_refractive_indices": [2.043, 2.124, 2.124], "birefringence": 0.08, "reflectance_below_the_gap": 0.126, "electronic_polarisability_Å3_per_formula_unit": 9.27, "static_permittivity_tensor": [[17.6, 0, 0], [0, 17.6, 0], [0, 0, 12.3]], "electronic_permittivity_tensor": [[4.51, 0, 0], [0, 4.51, 0], [0, 0, 4.18]], "born_charges_e": [{"site": "Gd", "mean": 4.62, "tensor": [[4.72, 0.18, 0], [-0.18, 4.72, 0], [0, 0, 4.43]]}, {"site": "V", "mean": 4.42, "tensor": [[4.63, -0.28, 0], [0.28, 4.63, 0], [0, 0, 4.01]]}, {"site": "O", "mean": -2.26, "tensor": [[-1.86, -0.98, 0.36], [-1.04, -2.82, 1.0], [0.28, 1.0, -2.11]]}], "infrared_active_frequencies_cm-1": [153, 174, 215, 277, 360, 465, 737, 748], "permittivity_that_each_adds": [5.07, 1.53, 1.78, 0.51, 0.44, 0.11, 0.55, 1.45], "other_optical_frequencies_cm-1": [114, 139, 180, 192, 237, 305, 307, 347, 366, 411, 428, 485, 753, 810, 832, 847], "highest_polar_longitudinal_frequency_cm-1": 928}, "measured": ["Measured: highest zone-centre phonon 830 cm⁻¹ (Raman)."], "ground_state": {"method": "r²SCAN", "program": "dft", "energy_above_hull_meV_per_atom": 22, "magnetic_order": "antiferromagnetic"}, "notes_on_the_results": {"notes": ["Of the 11.4 that the ions add to the mean permittivity, 5.07 comes from the vibration at 153 cm⁻¹ (kinetic energy 69% O and 25% Gd), 1.78 from that at 215 cm⁻¹ (62% O, 21% V and 17% Gd) and 1.53 from that at 174 cm⁻¹ (40% Gd, 36% V and 24% O). The polar vibrations' mean frequency, weighted by what each adds and taken over inverse squares, is 189 cm⁻¹.", "The lowest optical vibration's kinetic energy is 95% Gd, and the highest one's 100% O.", "The structure's symmetry forbids piezoelectricity.", "For comparison, the crystal was relaxed again and calculated wholly in PBEsol, with a U of 2.4 eV on V. Its volume there is 1.6% smaller. Its gap on the k-mesh is then 2.93 eV. That gives a mean electronic permittivity of 5.31 and a static one of 17.6, with the lowest vibration at 112 cm⁻¹. That relaxation, and any run in PBEsol with phonons or Berry phases, count in this record's times, but not in its values.", "The remaining notes are on the crystal's structure and ground state.", "The crystal's relaxation began in space group C2/c with 12 atoms in the primitive cell, and ended within 0.03 Å of the higher symmetry of space group I4_1/a.", "The crystal lies 22 meV per atom above another structure of this formula, a measured one (COD 1527824) in space group I4_1/amd."]}, "run_times": {"this_property": ["r²SCAN finite-difference Γ-point phonons with their ground state (12 atoms, 75 k-points, spin-polarised): 87 s on 16 vCPUs (AMD EPYC).", "r²SCAN single point with Berry-phase polarisation, 3 runs (12 atoms, 5×5×5 k-mesh, spin-polarised): 24 to 65 s each on 4 vCPUs (Intel Xeon), summing to 2.2 min.", "r²SCAN single point with Berry-phase polarisation, 8 runs (12 atoms, 5×5×5 k-mesh, spin-polarised): 9 to 20 s each on 16 vCPUs, summing to 1.7 min.", "HSE06 single point (12 atoms, 16 k-points, spin-polarised): 10 s on 16 vCPUs (AMD EPYC).", "HSE06 DFPT permittivity and Born charges with their ground state (12 atoms, 16 k-points, further k-points of its own for the field's response, spin-polarised): 1.7 min on 16 vCPUs (AMD EPYC).", "PBEsol+U single point, 2 runs (12 atoms, spin-polarised): 13 s (256 k-points) and 14 s (75 k-points) on 4 vCPUs.", "PBEsol+U relaxation (12 atoms, 75 k-points, spin-polarised, 6 steps): 21 s on 4 vCPUs (Intel Xeon).", "PBEsol+U single point with band energies (12 atoms, 256 k-points, bands at 80 k-points, spin-polarised): 32 s on 16 vCPUs (AMD EPYC).", "PBEsol+U single point with band energies (12 atoms, 256 k-points, bands at 6 k-points, spin-polarised): 14 s on 4 vCPUs (AMD EPYC).", "PBEsol+U DFPT Γ-point phonons, permittivity and Born charges with their ground state (12 atoms, 128 k-points, further k-points of its own for the field's response, spin-polarised): 56 s on 16 vCPUs (AMD EPYC).", "Together these used 2.0 vCPU-hours."]}}